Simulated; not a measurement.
{"formula": "Rb2U3O8(TeO3)2", "space_group": "P-1", "property": "spin–orbit splittings at the band edges", "method": {"name": "r²SCAN with spin–orbit coupling", "program": "dft", "known_error": "In our tests on 11 semiconductors with no atom heavier than tellurium, r²SCAN's split-off energies were typically 5% under the measured ones (in Carrier and Wei, arXiv:cond-mat/0403409), while its gaps are usually too narrow, and its spin splittings have had only one test against measurement (Sakano et al., arXiv:1205.3005)."}, "notes": ["The bands, and so the gap, were made self-consistent with spin–orbit coupling, with no atom moved.", "The crystal has an inversion, which with time reversal keeps every level twofold, so no band's spins are split.", "Coordinates of k are in the reciprocal axes of the conventional cell.", "The remaining notes are on the crystal's structure and ground state.", "Where empty 5f levels set the gap, that in r²SCAN can be far narrower than a hybrid functional's, and we haven't tested it against measurement.", "With spin–orbit coupling a gap in r²SCAN is usually too narrow, so it needn't be nearer the real one than the gap without."], "structure": {"cell": {"a": 7.016, "b": 7.211, "c": 8.219, "alpha": 106.64, "beta": 101.5, "gamma": 98.88}, "sites": [["Rb", "2i", 0.2971, 0.6139, 0.1681], ["U", "1a", 0, 0, 0], ["U", "2i", 0.3971, 0.8287, 0.765], ["Te", "2i", 0.1594, 0.3197, 0.4814], ["O", "2i", 0.0354, 0.7928, 0.7356], ["O", "2i", 0.0374, 0.2162, 0.9277], ["O", "2i", 0.1948, 0.5859, 0.4888], ["O", "2i", 0.3193, 0.9903, 0.0261], ["O", "2i", 0.3613, 0.2605, 0.3714], ["O", "2i", 0.3821, 0.0316, 0.6783], ["O", "2i", 0.395, 0.6108, 0.8372]], "relaxed_in": "r²SCAN", "starting_structure": "a measured one from the Crystallography Open Database"}, "values": {"r²SCAN_gap_without_the_coupling_eV": 2.25, "r²SCAN_gap_with_the_coupling_eV": 1.89, "valence_top_at": "Γ", "conduction_bottom_at": "near k = (0.46, 0.06, −0.48)", "valence_spin_splitting_meV": 0, "valence_spin_splitting_coefficient_α_eV_Å": 0, "conduction_spin_splitting_meV": 0, "conduction_spin_splitting_coefficient_α_eV_Å": 0}, "ground_state": {"method": "r²SCAN", "program": "dft", "energy_above_hull_meV_per_atom": 0, "magnetic_order": "none"}, "notes_on_the_results": {"notes": ["Without the coupling, neither edge is a threefold level that lies clear of the other bands, so no split-off energy is given."]}, "run_times": {"this_property": ["r²SCAN+SOC single point with band energies (21 atoms, 36 k-points, with a search for the band edges over many further k-points): 17 min on 16 vCPUs (AMD EPYC)."]}}